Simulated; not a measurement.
{"formula": "Nb4Mo2Al3C3", "space_group": "C2/c", "property": "Bader charges", "method": {"name": "r²SCAN, with Bader's analysis of the density", "program": "our DFT code", "known_error": "In our tests on over 100 crystals, our DFT code's and VASP's mean charges of an element differed by 0.01 e in the median, and by about 0.3 e at most, in perchlorates, where our DFT code's match a calculation with all the electrons."}, "notes": ["A Bader charge is not an oxidation state: in a salt it's usually smaller, and in an alloy it also counts how the atoms share the space.", "Our own script averages the atoms' charges, and gives any maximum of the density on a bond between two like atoms of a non-metal or metalloid to those atoms.", "Electrons between the atoms, as in an electride, count as an atom's unless the density has a maximum there."], "values": {"mean_charges_e": {"Nb": 1.09, "Mo": 0.25, "Al": 0.07, "C": -1.7}, "mean_basin_volumes_Å3": {"Nb": 14.4, "Mo": 16.6, "Al": 15.8, "C": 10.2}}, "structure": {"cell": {"a": 9.252, "b": 5.339, "c": 14.011, "beta": 102.76}, "sites": [["Nb", "8f", 0.1139, 0.084, 0.0914], ["Nb", "8f", 0.2198, 0.0831, 0.4085], ["Mo", "8f", 0.0544, 0.417, 0.9148], ["Al", "4e", 0, 0.8901, 0.25], ["Al", "8f", 0.1531, 0.4306, 0.2501], ["C", "4c", 0.25, 0.25, 0], ["C", "8f", 0.0838, 0.2483, 0.5]], "relaxed_in": "r²SCAN", "starting_structure": "a calculated one from the Open Quantum Materials Database"}, "ground_state": {"method": "r²SCAN", "program": "our DFT code", "energy_above_hull_meV_per_atom": 78, "magnetic_order": "none"}, "run_times": {"this_property": ["Our DFT code, r²SCAN single point with Bader charges (24 atoms, 288 k-points): 32 s on 16 vCPUs (Intel Xeon)."]}}